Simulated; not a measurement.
{"fragment": "CH2C", "formula": "C2H2", "face": "Co(0001)", "about": "Part of a network of reactions for the thermal atomic layer deposition of Co on itself. The slab was cut from the crystal at rev-vdW-DF2's lattice (a = 2.478, c = 4.003 Å), and is 6.0 Å thick, with its lowest 50% of atoms held. It's a magnet in rev-vdW-DF2, with up to 1.7 μB on an atom, and the learned potentials that proposed its structures take no spin. In rev-vdW-DF2's tests of this slab with Cl, CO and an adatom, a finer k-mesh than the energies' moved an energy of adsorption by up to 0.02 eV (1.2%), a wider cell (where the site was the same) by 0.01 eV (0.7%), and more held layers by 0.02 eV (0.9%), where the percentages are of those energies' mean size. r²SCAN+rVV10 makes the clean slab a stronger magnet than rev-vdW-DF2 does (1.80 μB an atom against 1.67), and can stand apart on it: counted from CH₄ and H₂, it puts a C atom 0.67 eV higher, against at most 0.13 on the pure metals without spin.", "method": "Plane-wave PAW DFT. rev-vdW-DF2 made the structures and vibrations, from starts that learned potentials proposed, and r²SCAN+rVV10, optB88-vdW and RPBE are single points on those structures. optB88-vdW is close kin to rev-vdW-DF2, so their agreement shows little, and RPBE has no dispersion, so it binds large fragments too weakly. A star marks what is adsorbed. Each fragment is alone in its cell on a clean face, where a film that grows is crowded and rough. Energies are electronic, with no zero-point energy unless they say so. The slab is Co64, with its lowest 32 atoms held, in a cell of 0.85 nm² by 22.5 Å, with a dipole correction. Its k-mesh is 2×2 shifted for structures and 3×3 shifted for energies, which are extrapolated from a Gaussian smearing of 0.2 eV. Each energy had a search for lower electronic states. rev-vdW-DF2's also tested for a magnet, and the other methods have spin only where it found one. Free molecules and solids were relaxed in rev-vdW-DF2 too, in cells and meshes of their own, and each method has one cutoff for them and the slab. Atoms count as bonded within 1.22 times the sum of their covalent radii plus 0.1 Å, and hollows of different stacking aren't told apart. Wavenumbers are with the slab held still, so by the reduced mass the stretch of a bond to one of its atoms is too low, by up to about half where that atom is much the lighter.", "search": "The learned potential PET-MAD relaxed 40 starts, which were made by docking it at random sites. It then tried 16 changes to the lowest. Another learned potential relaxed 96 more starts. DFT relaxed 2 of the proposed structures.", "known_errors": ["Against 9 binding energies of H, O and small molecules on Ru, Rh and Ir, derived from measurements, the mean absolute error was 0.33 eV (29% of the mean size) in rev-vdW-DF2, 0.49 (43%) in r²SCAN+rVV10, 0.33 (29%) in optB88-vdW and 0.29 (25%) in RPBE. In rev-vdW-DF2, all of them were too strong. RPBE's error is mostly that of NH₃ and two alkanes, which it binds too weakly or not at all. In rev-vdW-DF2, 7 differences between them of over 0.2 eV (0.61 on average) were 25% off, and 100% had the right sign. So rev-vdW-DF2 missed our pass mark (0.2 eV and 25%, with differences under 50% off and 85% right in sign). Trends between faces are barely tested. No measured case had a halogen, a precursor or a large ligand, or was on Mo or a compound.", "A random 75 early fragments were searched again, about three times as hard and from another seed. In rev-vdW-DF2 that found a state over 0.1 eV lower (3% of a mean formation energy) in 6 of them, by at most 0.8 eV. The larger ones among them had had about 50 to 65 starts on PET-MAD, where later ones have 112."], "first_starts_that_became_something_else_on_PET-MAD": {"CHC* + H*": 2}, "formation_energy_eV": {"reaction": "2 CH4(g) → CH2C* + 3 H2(g)", "rev-vdW-DF2": 2.02, "r²SCAN+rVV10": 2.52, "optB88-vdW": 2.05, "RPBE": 2.82, "range": "0.80 eV, 34% of their mean size (0.50 eV without RPBE)", "signs": "agree"}, "in_rev-vdW-DF2": {"bonded": "C to 3 Co; C to 1 Co", "bonds_to_the_slab_Å": {"C1–Co(s)": [1.87, 1.87, 1.91], "C2–Co(s)": [2.18]}, "own_bonds_Å": {"C1–C2": 1.39, "C2–H3": 1.09, "C2–H4": 1.1}, "bader_charge_e": -0.54, "bader_charges_e": {"C1": -0.52, "C2": -0.12, "H3": 0.05, "H4": 0.05}, "work_function_eV": {"clean": 5.21, "with_it": 4.93}, "d_band_centre_of_the_bonded_atoms_when_clean_eV": -1.39, "moment_of_the_cell_μB": {"clean": 106.89, "with_it": 105.12}, "largest_move_of_a_slab_atom_Å": 0.1, "wavenumbers_cm-1": "151 195 353 365 489 582 850 935 1279 1417 2991 3065", "poses_and_their_eV_above_it_on_the_structures_mesh": [["C to 3 Co; C to 1 Co", 0.0], ["C to 3 Co; C to 1 Co", 0.07]], "structure_Å": "C1 0.00 0.00 1.23; C2 -0.01 1.01 2.18; H3 0.92 1.29 2.70; H4 -0.93 1.29 2.70; Co(s) -1.27 -0.73 0.06; Co(s) 0.00 1.52 0.06; Co(s) 1.26 -0.73 0.05"}, "run_times": ["a search for a fragment's poses with the learned potential PET-MAD (68 atoms): 137 s on 16 vCPUs (AMD EPYC).", "relaxations with a learned potential, and not DFT (68 atoms): 10 s on one shared H100.", "rev-vdW-DF2 relaxation of a slab, 3 runs (64 to 68 atoms): 82 to 414 s each on 16 vCPUs (AMD EPYC, Intel Xeon).", "rev-vdW-DF2 single point on a slab, with a search for lower electronic states, 3 runs (64 to 68 atoms): 138 to 294 s each on 16 vCPUs (AMD EPYC, Intel Xeon).", "r²SCAN+rVV10 single point on a slab, with a search for lower electronic states, 2 runs (64 to 68 atoms): 241 to 314 s each on 16 vCPUs (AMD EPYC).", "optB88-vdW single point on a slab, with a search for lower electronic states, 2 runs (64 to 68 atoms): 157 to 277 s each on 16 vCPUs (AMD EPYC, Intel Xeon).", "RPBE single point on a slab, with a search for lower electronic states, 2 runs (64 to 68 atoms): 123 to 124 s each on 16 vCPUs (AMD EPYC).", "rev-vdW-DF2 force constants of an adsorbate by finite differences in the DFT code (68 atoms): 435 s on 16 vCPUs (AMD EPYC)."]}